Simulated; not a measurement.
{"material": "amorphous In₄₃Ga₃₉Sn₁₈ oxide", "family": "amorphous oxide semiconductors", "design": {"base": "In", "second": "Sn", "second_percent": 18, "third": "Ga", "third_percent": 39, "fourth": null, "fourth_percent": 0}, "nominal_atomic_percent": {"Ga": 15.06, "In": 16.6, "O": 61.39, "Sn": 6.95}, "method": "One cell of this glass, which learned potentials quenched from the melt and DFT then relaxed. One cell's values scatter about the glass's. Springs kept the hot anions from pairing. So fast a quench leaves more disorder than a real glass has, and the composition may really crystallise or unmix. VASP then calculated the cells in r²SCAN+rVV10 at one k-point, without spin. A cell counts as relaxed if no force is over 0.15 eV/Å. A learned potential proposes how the ions follow a strain or a field, and directions in which it slides are pinned. That can leave one cell's modulus a fifth too high. The moduli are Voigt's averages, an upper bound. Neighbours are counted within 1.32 times the cation's usual distance to its three nearest anions, and their means are over the cations. The mean bond length averages each kind of bond's median. The formation energy is from the elements' crystals and molecules, whose runs had their own cutoff and k-meshes, with no correction. The electrons' responses are plain r²SCAN's. ε∞ is from our DFT code, by perturbation theory on a 3×3×3 mesh, with the cells as VASP had relaxed them. The ions' part of κ is VASP's, with Born charges from a finite field at one k-point. The spectrum is VASP's, of independent electrons on a 3×3×3 mesh, with the empty bands raised by HSE06's shift. Tauc's line is fitted where α is 30,000 to 200,000 per cm, and no gap is given where it ends well below the cells' lowest transitions. The index is at 633 nm, from our DFT code's ε∞, with that spectrum's dispersion.", "check_against_measurements": {"summary": "Against measurements on dense films and bulk glasses of oxides and oxynitrides, this method's mean error, and its root-mean-square error in a change, were: density 1% low and 5% (45 cases); Young's modulus 18% low and 21% (29 cases); index 1% high and 3% (34 cases); dielectric constant κ 3% low and 37% (76 cases); Tauc gap 13% low and 23% (31 cases, and 1 with no value). Over amorphous materials of all sorts, they were 1% high and 2% for 50 bond lengths, and 1% high and 13% for 53 coordination numbers. No formation energy or thermal conductivity was compared. Those cases had ε∞ from VASP's finite field at one k-point, so the index and κ with our DFT code's ε∞ haven't been compared with measurements.", "properties": {"density": {"bar": "met", "least_change_taken_as_resolved": "12%"}, "Young's modulus": {"bar": "missed, with an error in a change of 21% (23% among films), against a bar of 11% and 64% for predicting no change", "least_change_taken_as_resolved": "26%"}, "refractive index": {"bar": "missed, with an error in a change of 4.1% among films, against a bar of 3.5% and 19% for predicting no change", "least_change_taken_as_resolved": "7%"}, "dielectric constant κ": {"bar": "missed, with an error in a change of 37% (45% among films), against a bar of 15% and 90% for predicting no change", "least_change_taken_as_resolved": "57%"}, "mean bond length": {"bar": "missed, with an error in a change of 2.7% among films, against a bar of 2% and 22% for predicting no change", "least_change_taken_as_resolved": "4%"}, "mean coordination number": {"bar": "missed, with an error in a change of 13% (15% among films), against a bar of 10% and 69% for predicting no change", "least_change_taken_as_resolved": "17%"}}}, "atoms_in_the_cell": {"Ga": 15, "In": 17, "O": 62, "Sn": 7}, "density_g_per_cm3": 6.309, "youngs_modulus_gpa": 123.623, "mean_coordination": 5.359, "mean_bond_length_angstrom": 2.052, "formation_energy_ev_per_atom": -1.872, "static_dielectric_constant": 14.031, "refractive_index": 2.081, "bulk_modulus_gpa": 111.905, "shear_modulus_gpa": 46.974, "electronic_dielectric_constant": 4.136, "hse06_gap_between_levels_at_gamma_ev": 2.524, "failures": [], "structure_from_the_learned_potential": {"cubic_cell_side_angstrom": 10.847, "positions_angstrom": {"Ga": [[1.566, 9.308, 3.628], [8.444, 0.822, 3.863], [1.77, 6.316, 5.246], [9.413, 9.247, 9.024], [2.35, 1.286, 9.121], [1.28, 4.256, 10.797], [7.176, 9.95, 1.861], [7.68, 0.288, 6.772], [4.606, 5.28, 5.494], [10.007, 0.442, 0.91], [0.666, 2.248, 3.432], [3.935, 8.634, 4.788], [3.54, 6.581, 0.514], [2.235, 1.38, 1.15], [3.542, 1.153, 4.659]], "In": [[7.543, 6.014, 7.136], [8.967, 3.52, 1.585], [0.36, 0.897, 6.149], [1.645, 4.046, 7.173], [8.97, 3.041, 7.027], [9.781, 7.478, 1.998], [1.647, 9.209, 7.283], [4.894, 10.179, 7.651], [7.515, 1.314, 9.737], [6.616, 3.271, 4.62], [9.771, 5.161, 4.342], [4.326, 10.117, 0.097], [5.665, 1.708, 2.013], [4.161, 6.965, 8.07], [0.433, 6.748, 8.795], [6.684, 6.491, 2.588], [8.834, 5.61, 10.128]], "O": [[6.623, 10.683, 3.531], [3.012, 2.803, 8.075], [8.196, 4.461, 5.583], [8.749, 4.721, 8.218], [0.619, 4.927, 5.537], [10.108, 1.435, 4.451], [10.484, 7.219, 4.071], [6.486, 0.511, 0.549], [8.861, 10.665, 2.199], [3.131, 8.321, 0.776], [0.589, 9.045, 2.135], [1.925, 8.19, 9.092], [4.118, 0.613, 9.176], [0.73, 9.748, 5.232], [9.099, 1.855, 0.166], [8.618, 5.628, 2.63], [7.501, 4.37, 0.344], [5.452, 7.932, 4.133], [4.877, 3.511, 1.169], [2.423, 7.726, 4.234], [0.217, 7.209, 0.202], [0.114, 2.685, 7.146], [5.97, 3.154, 9.234], [2.138, 10.714, 10.657], [5.581, 6.46, 6.584], [7.57, 2.4, 2.897], [3.888, 0.661, 1.581], [7.674, 1.688, 5.545], [0.585, 0.984, 1.946], [4.367, 0.921, 6.281], [6.557, 9.655, 6.503], [4.991, 8.651, 9.197], [5.67, 5.01, 3.794], [7.689, 9.685, 9.398], [3.656, 8.718, 6.667], [2.507, 5.192, 1.173], [7.827, 8.285, 2.904], [6.341, 0.936, 7.99], [6.666, 6.282, 9.238], [2.212, 2.814, 2.404], [8.848, 1.126, 7.972], [10.354, 9.934, 10.484], [8.747, 10.059, 5.155], [10.454, 3.695, 3.034], [5.314, 6.222, 1.051], [3.223, 10.209, 4.051], [1.814, 2.467, 10.512], [3.138, 5.115, 4.289], [3.01, 5.761, 6.687], [1.847, 1.809, 4.871], [5.926, 8.909, 0.956], [1.264, 4.948, 9.046], [4.0, 5.713, 9.733], [5.343, 3.716, 6.287], [10.345, 4.546, 0.299], [1.646, 0.339, 7.712], [8.238, 7.459, 5.754], [4.651, 2.419, 3.768], [10.23, 9.578, 7.415], [9.304, 7.361, 8.747], [0.712, 7.363, 6.648], [8.187, 7.273, 0.491]], "Sn": [[6.744, 8.077, 10.172], [7.081, 8.936, 4.71], [5.672, 4.692, 10.486], [1.271, 8.92, 0.177], [3.663, 4.125, 2.66], [4.896, 2.353, 7.704], [10.014, 8.441, 5.685]]}}, "structure_relaxed_by_dft": {"cubic_cell_side_angstrom": 10.826, "positions_angstrom": {"Ga": [[1.551, 9.315, 3.589], [8.427, 0.825, 3.867], [1.76, 6.301, 5.211], [9.383, 9.225, 8.989], [2.347, 1.289, 9.114], [1.279, 4.262, 10.767], [7.159, 9.925, 1.862], [7.678, 0.265, 6.758], [4.595, 5.285, 5.489], [10.005, 0.425, 0.923], [0.668, 2.262, 3.458], [3.923, 8.631, 4.758], [3.529, 6.571, 0.506], [2.236, 1.377, 1.164], [3.534, 1.17, 4.655]], "In": [[7.534, 6.015, 7.136], [8.949, 3.511, 1.579], [0.346, 0.901, 6.176], [1.653, 4.016, 7.134], [8.95, 3.03, 7.03], [9.756, 7.47, 1.986], [1.656, 9.186, 7.25], [4.886, 10.155, 7.64], [7.516, 1.294, 9.719], [6.608, 3.274, 4.618], [9.731, 5.169, 4.334], [4.314, 10.095, 0.094], [5.661, 1.702, 2.011], [4.132, 6.956, 8.054], [0.43, 6.722, 8.735], [6.658, 6.481, 2.585], [8.822, 5.614, 10.113]], "O": [[6.592, 10.655, 3.535], [3.021, 2.801, 8.063], [8.174, 4.459, 5.587], [8.718, 4.698, 8.222], [0.6, 4.907, 5.522], [10.09, 1.436, 4.471], [10.47, 7.214, 4.048], [6.493, 0.499, 0.554], [8.852, 10.634, 2.217], [3.118, 8.314, 0.777], [0.568, 9.021, 2.094], [1.943, 8.156, 9.054], [4.125, 0.612, 9.172], [0.726, 9.75, 5.204], [9.094, 1.839, 0.17], [8.589, 5.621, 2.616], [7.484, 4.377, 0.353], [5.438, 7.893, 4.113], [4.864, 3.496, 1.155], [2.412, 7.722, 4.195], [0.214, 7.172, 0.161], [0.11, 2.676, 7.201], [5.972, 3.145, 9.216], [2.119, 10.697, 10.633], [5.576, 6.468, 6.582], [7.559, 2.395, 2.895], [3.894, 0.653, 1.583], [7.65, 1.688, 5.547], [0.598, 0.956, 1.987], [4.382, 0.915, 6.265], [6.545, 9.598, 6.508], [4.965, 8.632, 9.187], [5.652, 5.005, 3.783], [7.655, 9.672, 9.374], [3.653, 8.703, 6.639], [2.494, 5.184, 1.183], [7.815, 8.268, 2.9], [6.342, 0.93, 7.979], [6.643, 6.274, 9.224], [2.222, 2.802, 2.431], [8.861, 1.096, 7.966], [10.329, 9.903, 10.454], [8.718, 10.044, 5.152], [10.422, 3.694, 3.038], [5.305, 6.214, 1.042], [3.213, 10.213, 4.022], [1.824, 2.475, 10.507], [3.123, 5.117, 4.276], [2.997, 5.758, 6.673], [1.847, 1.854, 4.924], [5.896, 8.875, 0.969], [1.274, 4.933, 9.007], [3.986, 5.693, 9.707], [5.336, 3.718, 6.283], [10.317, 4.525, 0.29], [1.665, 0.328, 7.7], [8.233, 7.436, 5.732], [4.653, 2.428, 3.763], [10.22, 9.565, 7.387], [9.271, 7.336, 8.68], [0.71, 7.351, 6.61], [8.193, 7.296, 0.472]], "Sn": [[6.717, 8.067, 10.156], [7.059, 8.902, 4.705], [5.66, 4.677, 10.459], [1.268, 8.888, 0.147], [3.664, 4.124, 2.656], [4.9, 2.344, 7.691], [10.0, 8.434, 5.654]]}}, "run_times": ["r²SCAN response to a field in our DFT code, 4 runs (101 atoms): 27 to 29 s each on one H100."]}